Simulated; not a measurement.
{"formula": "Ba4TiP4", "space_group": "P-43n", "property": "phonon spectrum", "method": {"name": "harmonic phonons by finite displacements in r²SCAN+rVV10", "program": "The DFT code for the forces and phonopy 4.13 for the interpolation, with our own scripts for the force constants and sums", "known_error": "In our tests of r²SCAN on insulators without moments, the highest optical frequency at Γ, without any longitudinal shift, was typically 1.3% from the measured one (91 crystals) and the entropy at 298 K 1.2% (62), with nine in ten within about 6 and 4%, but one soft polar mode was 30% too low."}, "notes": ["The force constants are from frozen waves at 2 distinct wavevectors, on a superlattice that is at least 18 Å across.", "The LO–TO splitting is from Born charges and ε∞ found by perturbation theory with r²SCAN.", "The optical frequencies at Γ are without the shift of the longitudinal modes.", "The sums over the modes are given whether or not the crystal survives to each temperature, and leave out anharmonicity and thermal expansion.", "An instability between the calculated wavevectors could be missed, as could a weak one to a uniform strain.", "The Debye temperature is that of a Debye spectrum with the same mean frequency, and can lie far from the usual one, which rests on the sound waves.", "The dispersion's lines are in the reciprocal axes of the conventional cell, and run from Γ up to the wave that doubles the primitive cell. A point with * is interpolated, which is least sure for the lowest branches, and can make a real mode imaginary. At ζ = 0 the longitudinal modes have their shift for that direction. Only the lowest and the highest modes are listed, and … stands for the rest.", "The remaining notes are on the crystal's structure and ground state.", "The gap in r²SCAN+rVV10 is typically 20 to 30% too narrow, by our tests."], "values": {"has_imaginary_modes": false, "highest_frequency_cm-1": 395, "optical_frequencies_at_gamma_cm-1": [38, 38, 38, 38, 38, 38, 48, 48, 48, 48, 48, 48, 56, 56, 59, 59, 59, 59, 59, 59, 60, 60, 60, 60, 60, 60, 63, 63, 63, 63, 63, 63, 63, 63, 64, 64, 66, 66, 66, 67, 67, 67, 69, 69, 69, 69, 69, 73, 73, 73, 74, 74, 74, 76, 76, 76, 78, 78, 79, 82, 82, 82, 82, 84, 84, 84, 85, 85, 86, 86, 86, 89, 89, 89, 91, 91, 93, 93, 93, 93, 93, 93, 93, 96, 96, 96, 100, 100, 105, 106, 109, 109, 109, 135, 135, 135, 136, 136, 136, 138, 138, 138, 140, 140, 140, 140, 140, 143, 143, 143, 145, 145, 145, 145, 145, 145, 146, 146, 146, 146, 146, 146, 146, 146, 146, 148, 148, 148, 148, 151, 151, 151, 153, 153, 153, 157, 157, 157, 159, 162, 162, 185, 185, 189, 189, 189, 190, 190, 190, 190, 190, 190, 190, 190, 193, 193, 193, 200, 200, 200, 201, 201, 201, 202, 202, 202, 202, 202, 202, 206, 206, 211, 211, 211, 213, 214, 214, 214, 221, 221, 221, 345, 347, 347, 349, 351, 351, 351, 351, 354, 354, 354, 357, 357, 357, 362, 362, 362, 364, 364, 364, 366, 366, 366, 369, 369, 369, 369, 369, 370, 388, 388, 388], "highest_longitudinal_frequency_at_gamma_cm-1": 395, "frequencies_at_zone_boundary_cm-1": {"R": [44, 44, 44, 44, 44, 44, 44, 44, 44, 44, 47, 47, 47, 47, 47, 47, 58, 58, 58, 58, 58, 58, 60, 60, 60, 60, 60, 60, 61, 61, 61, 61, 64, 64, 64, 64, 64, 64, 67, 67, 67, 67, 67, 67, 67, 67, 71, 71, 71, 71, 71, 71, 74, 74, 74, 74, 75, 75, 77, 77, 77, 77, 77, 77, 79, 79, 82, 82, 82, 82, 82, 82, 92, 92, 92, 92, 92, 92, 93, 93, 93, 93, 94, 94, 94, 94, 94, 94, 99, 99, 99, 99, 99, 99, 100, 100, 137, 137, 137, 137, 138, 138, 138, 138, 138, 138, 141, 141, 141, 141, 141, 141, 145, 145, 145, 145, 145, 145, 145, 145, 145, 145, 147, 147, 147, 147, 147, 147, 150, 150, 150, 150, 150, 150, 150, 150, 160, 160, 166, 166, 166, 166, 166, 166, 186, 186, 186, 186, 186, 186, 192, 192, 192, 192, 192, 192, 192, 192, 192, 192, 203, 203, 203, 203, 203, 203, 206, 206, 206, 206, 206, 206, 211, 211, 211, 211, 211, 211, 211, 211, 211, 211, 212, 212, 348, 348, 348, 348, 348, 348, 349, 349, 360, 360, 360, 360, 360, 360, 360, 360, 360, 360, 364, 364, 364, 364, 364, 364, 381, 381, 381, 381, 381, 381, 381, 381]}, "dispersion_cm-1": {"(ζ, 0, 0)": {"ζ = 0": [0, 0, 0, 38, 38, 38, 38, 38, 38, 48, 48, 48, 48, 48, 48, 56, 56, 59, 59, 59, 59, 59, 59, 60, 60, 60, 60, 60, 60, 63, 63, 63, 63, 63, 63, 63, 63, 64, 64, "…", 369, 369, 369, 369, 370, 388, 388, 388, 395], "ζ = 1/4*": [12, 12, 27, 33, 33, 42, 42, 42, 43, 47, 47, 49, 50, 50, 50, 55, 55, 56, 56, 57, 58, 58, 59, "…", 370, 373, 373, 387, 387, 389, 394], "ζ = 1/2*": [23, 23, 24, 24, 46, 46, 48, 48, 49, 49, 51, 51, 51, 51, 52, 52, 53, 53, 53, 53, 54, 54, 58, 58, 59, 59, 59, 59, 60, 60, "…", 367, 367, 371, 371, 377, 377, 385, 385, 392, 392]}, "(ζ, ζ, 0)": {"ζ = 0": [0, 0, 0, 38, 38, 38, 38, 38, 38, 48, 48, 48, 48, 48, 48, 56, 56, 59, 59, 59, 59, 59, 59, 60, 60, 60, 60, 60, 60, 63, 63, 63, 63, 63, 63, 63, 63, 64, 64, "…", 369, 369, 369, 369, 370, 388, 388, 388, 395], "ζ = 1/4*": [17, 22, 34, 36, 36, 39, 40, 44, 47, 47, 49, 49, 50, 50, 52, "…", 377, 385, 388, 388, 393], "ζ = 1/2*": [33, 33, 35, 35, 40, 41, 41, 42, 50, 50, 50, 52, 53, 53, 53, 54, 55, 55, 55, 56, "…", 374, 374, 380, 383, 387, 387, 388]}, "(ζ, ζ, ζ)": {"ζ = 0": [0, 0, 0, 38, 38, 38, 38, 38, 38, 48, 48, 48, 48, 48, 48, 56, 56, 59, 59, 59, 59, 59, 59, 60, 60, 60, 60, 60, 60, 63, 63, 63, 63, 63, 63, 63, 63, 64, 64, "…", 369, 369, 369, 369, 370, 388, 388, 388, 395], "ζ = 1/4*": [25, 25, 37, 37, 40, 42, 42, 43, 43, 49, 49, 49, 51, 51, 52, 53, 53, 55, 56, 56, 56, 57, 57, 59, 59, "…", 374, 376, 376, 386, 386, 386, 391], "ζ = 1/2": [44, 44, 44, 44, 44, 44, 44, 44, 44, 44, 47, 47, 47, 47, 47, 47, 58, 58, 58, 58, 58, 58, 60, 60, 60, 60, 60, 60, 61, 61, 61, 61, 64, 64, 64, 64, 64, 64, 67, 67, 67, 67, 67, 67, 67, 67, 71, 71, 71, 71, 71, 71, 74, 74, 74, 74, 75, 75, 77, 77, 77, 77, 77, 77, 79, 79, 82, 82, 82, 82, 82, 82, "…", 360, 360, 360, 360, 360, 360, 360, 360, 360, 360, 363, 363, 363, 363, 363, 363, 381, 381, 381, 381, 381, 381, 381, 381]}}, "density_of_states": {"bin_width_cm-1": 20, "percent_of_modes": [0, 2, 10, 18, 12, 2, 5, 16, 2, 8, 10, 0, 0, 0, 0, 0, 0, 7, 6, 2]}, "mean_frequency_cm-1": 155, "mean_frequency_by_element_cm-1": {"Ba": 79, "Ti": 259, "P": 205}, "debye_temperature_of_the_mean_frequency_K": 298, "widest_gap_cm-1": 124, "branch_groups": [{"branches": 96, "range_cm-1": [0, 111], "kinetic_energy_percent": {"Ba": 91}}, {"branches": 88, "range_cm-1": [135, 221], "kinetic_energy_percent": {"P": 79, "Ti": 11}}, {"branches": 32, "range_cm-1": [345, 395], "kinetic_energy_percent": {"P": 62, "Ti": 37}}], "zero_point_energy_meV_per_atom": 28.9, "vibrational_free_energy_meV_per_atom": {"50 K": 28, "100 K": 22, "200 K": -1, "298 K": -36, "600 K": -184, "1000 K": -440}, "vibrational_entropy_J_per_K_mol_atoms": {"50 K": 6.0, "100 K": 15.3, "200 K": 29.0, "298 K": 38.0, "600 K": 54.9, "1000 K": 67.5}, "isochoric_heat_capacity_J_per_K_mol_atoms": {"50 K": 9.9, "100 K": 16.9, "200 K": 21.9, "298 K": 23.4, "600 K": 24.5, "1000 K": 24.8}, "isochoric_specific_heat_at_298_K_J_per_g_K": 0.293, "mean_on_site_force_constant_N_per_m": {"Ba": 59, "Ti": 224, "P": 91}, "rms_displacement_along_one_axis_at_298_K_Å": {"Ba": 0.114, "Ti": 0.091, "P": 0.113}, "rms_displacement_along_one_axis_at_0_K_Å": {"Ba": 0.042, "Ti": 0.044, "P": 0.057}}, "structure": {"cell": {"a": 13.169}, "sites": [["Ba", "8e", 0.1493, 0.1493, 0.1493], ["Ba", "24i", 0.0911, 0.3508, 0.8634], ["Ti", "2a", 0, 0, 0], ["Ti", "6c", 0.25, 0.5, 0], ["P", "8e", 0.3952, 0.3952, 0.3952], ["P", "24i", 0.1039, 0.3501, 0.6109]], "relaxed_in": "r²SCAN+rVV10", "starting_structure": "a measured one from the Crystallography Open Database"}, "ground_state": {"method": "r²SCAN+rVV10", "program": "dft", "energy_above_hull_meV_per_atom": 0, "magnetic_order": "none"}, "notes_on_the_results": {"notes": ["The zone's boundary is listed only where a wave doubles the cell. The softest mode there has 85% of its kinetic energy on Ba and 11% on P. Ba moves furthest."]}, "run_times": {"this_property": ["r²SCAN+rVV10 single point, 30 runs: from 80 s (72 atoms, 16 k-points) to 6.9 min (144 atoms, 2×2×2 k-mesh) on 16 vCPUs, summing to 92 min.", "r²SCAN DFPT permittivity and Born charges with their ground state (72 atoms, 3×3×3 k-mesh, further k-points of its own for the field's response): 2.8 min on 16 vCPUs (Intel Xeon).", "phonopy, phonon spectrum and thermal properties from given force constants (72 atoms): 18 s on 4 vCPUs (Intel Xeon).", "phonopy, phonon density of states from given force constants (72 atoms): 3 s on 4 vCPUs (Intel Xeon).", "phonopy, phonon dispersion from given force constants (72 atoms): 6 s on 4 vCPUs (Intel Xeon).", "Together these used 25 vCPU-hours."]}}